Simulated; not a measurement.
{"formula": "Ba2SrBN3", "space_group": "P4/mmm", "property": "orbital make-up of the electronic states", "method": {"name": "r²SCAN, with Löwdin's projections of the states", "program": "our DFT code", "known_error": "In our tests on 61 crystals, our DFT code and VASP agreed within 0.05 eV on a centre and 1 point on a share nine times in ten, but another choice of orbitals often changes a share by 10 to 60% of itself, and typically moves a centre by 0.1 eV, or by 0.3 for an early metal's d and 0.7 for a metal's p."}, "notes": ["Our DFT code projects the states on free atoms' orbitals, made orthogonal by Löwdin's method, and our own script averages over energy, so counts and shares are approximate.", "A shell's centre is the mean energy of the middle 80% of its filled states, over all its element's atoms, and its marks are the means around their 10% and 90% points. Its count includes its share of the bonds, so a formally empty shell has one too.", "What a shell has below the lowest energy that is counted, as in the 2s bands of N, O and F, is left out, so its count can be short.", "Energies are from the valence-band top, and states are counted down to −12 eV, or −17 for Ba 5p. A shell may have gaps between its marks, so its centre is a mean and needn't be a level. Weight in a distant band can pull a mark far out, and the centre too.", "The shares of the highest filled and the lowest empty state are means over any states that are degenerate with them. Those within 0.3 eV can differ, since a flatter band nearby can outweigh that state.", "The rest of the states lies in shells that aren't named, such as most elements' outer s, or in no orbital, as between the atoms. Most metals' empty p shells aren't projected on, so their neighbours' counts and shares take in part of that weight.", "The empty d shells of Ba and Sr are projected on for the shares, and not for the counts.", "The d shells of Ba and Sr are wide enough to take in part of the neighbours' states, so their weight in the filled states can be too high.", "These states are calculated without spin–orbit coupling, which would split Ba 5p.", "The remaining notes are on the crystal's structure and ground state.", "The gap in r²SCAN is typically 20 to 30% too narrow, by our tests."], "values": {"filled_shells": {"Ba 5p": {"electrons_per_atom": 5.9, "centre_eV": -12.67, "lower_mark_eV": -13.7, "upper_mark_eV": -11.1}, "B 2p": {"electrons_per_atom": 1.5, "centre_eV": -3.9, "lower_mark_eV": -4.3, "upper_mark_eV": -3.6}, "N 2p": {"electrons_per_atom": 4.5, "centre_eV": -2.28, "lower_mark_eV": -4.7, "upper_mark_eV": -0.5}}, "shares_within_0.3_eV_of_the_valence_band_top_percent": {"N 2p": 73, "Ba 5d": 14, "Sr 4d": 4, "the rest": 10}, "shares_within_0.3_eV_of_the_conduction_band_bottom_percent": {"Ba 5d": 74, "Sr 4d": 22, "N 2p": 2, "the rest": 1}, "shares_of_the_highest_filled_state_percent": {"N 2p": 76, "Ba 5d": 15, "the rest": 9}, "shares_of_the_lowest_empty_state_percent": {"Ba 5d": 76, "Sr 4d": 24}}, "structure": {"cell": {"a": 4.027, "c": 8.561}, "sites": [["Ba", "2g", 0, 0, 0.2906], ["Sr", "1c", 0.5, 0.5, 0], ["B", "1d", 0.5, 0.5, 0.5], ["N", "1a", 0, 0, 0], ["N", "2h", 0.5, 0.5, 0.342]], "relaxed_in": "r²SCAN", "starting_structure": "a calculated one, made by putting other elements into a structure from the Materials Project or the Crystallography Open Database and relaxing it with the learned potential PET-OMat"}, "ground_state": {"method": "r²SCAN", "program": "our DFT code", "energy_above_hull_meV_per_atom": 11, "magnetic_order": "none"}, "notes_on_the_results": {"notes": ["The highest energy at which Ba 5p holds most of the states is −12.21 eV, and the next band begins 1.35 eV above that."]}, "run_times": {"this_property": ["Our DFT code, r²SCAN single point with density of states, 2 runs (7 atoms, 108 k-points, 1,372-point k-mesh for the density of states): 19 to 22 s each on 4 vCPUs (AMD EPYC).", "Of these, the runs added for the analysis of the shells (methods run: r²SCAN) used 88 vCPU-seconds.", "Of these, the runs added for the analysis of the band edges (methods run: r²SCAN) used 76 vCPU-seconds.", "A calculation may also rest on runs that weren't added for it."]}}